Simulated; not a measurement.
{"formula": "Mn2BrCl4", "space_group": "Fdd2", "property": "magnetic ground state among collinear orders", "method": {"name": "r²SCAN+U+rVV10 (U = 1.7 eV on Mn)", "program": "dft", "known_error": "On oxides and halides with a U in our tests, it told rightly whether a magnet has a net moment or is an antiferromagnet in 158 of 184, missed measured ordered moments by 0.3 μB on average, and gave an order to 10 of 11 that really have none. Its competing phases and elements may have used any of our builds. Put on one zero, their energies agreed within 0.13 meV per atom in nine of ten, but about one magnetic run in fifty ended in another state."}, "notes": ["The moments are spins alone, and a site's is that within a sphere whose radius is about 0.4 of its atom's shortest bond.", "A label such as Cl1 counts that element's sites, in the structure's order."], "caution": "Some of these results are doubtful; see the notes after them.", "values": {"magnetic_order": "antiferromagnetic", "kind_of_order_is_decided_in_this_method": true, "net_moment_μB_per_formula_unit": 0.0, "site_moments_μB": {"Mn": [4.12, -4.12], "Cl1": [0.05, -0.05], "Cl2": [0.05, -0.05]}, "list_of_orders": [{"order": "the ground state's order (spins opposed in all of the Mn–Mn pairs at 3.84 Å and all at 4.11 Å)", "energy_meV_per_magnetic_atom": -8.9}, {"order": "spins opposed in half of the Mn–Mn pairs at 3.84 Å and half at 4.11 Å", "energy_meV_per_magnetic_atom": -1.9}, {"order": "parallel spins", "energy_meV_per_magnetic_atom": 0}, {"order": "spins opposed in 3/4 of the Mn–Mn pairs at 3.84 Å and all at 4.11 Å", "energy_meV_per_magnetic_atom": 3.6}]}, "structure": {"cell": {"a": 12.386, "b": 16.221, "c": 6.694}, "sites": [["Mn", "16b", 0.1292, 0.0782, 0], ["Br", "8a", 0, 0, 0.2214], ["Cl", "16b", 0.0417, 0.104, 0.6814], ["Cl", "16b", 0.0415, 0.2, 0.139]], "relaxed_in": "r²SCAN+U+rVV10 (U = 1.7 eV on Mn)", "starting_structure": "a calculated one from the Alexandria database"}, "ground_state": {"method": "r²SCAN+U+rVV10", "program": "dft", "energy_above_hull_meV_per_atom": 126}, "notes_on_the_results": {"notes": ["By their coarse meshes of k-points, the list's energies can be several meV off.", "Spins are opposed in all of the Mn–Mn pairs at 3.83 Å and in all at 4.09 Å. The spins form alternating (100) layers, 3.1 Å apart.", "This is the lowest state found from 16 collinear starts. The list's distances and energies, per Mn, are from rougher runs with fewer k-points, on the structure relaxed from parallel spins. With the two compared states relaxed and with the full k-points, this state lies 10.0 meV per Mn below parallel spins. The list leaves out further states, from +16.3 up.", "The electrons with a U may settle in several states, and this is the lowest that a search found in this cell.", "The crystal comes out as a metal with its U, which suits insulators: a U favours moments, and an order of charges or orbitals that would open a gap can be missed."]}}